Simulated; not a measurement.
{"formula": "La6PdZn5", "space_group": "Cmmm", "property": "relaxed structure and formation energy", "method": {"name": "r²SCAN", "program": "dft", "known_error": "On alloys and other crystals with few anions or none in our tests, it missed measured formation enthalpies by 0.05 eV per atom and volumes by 1.5% on average. Its competing phases and elements may have used any of our builds. Put on one zero, their energies agreed within 0.13 meV per atom in nine of ten, but about one magnetic run in fifty ended in another state."}, "notes": ["A learned potential took the relaxation's first steps, and DFT finished it. No distortion of lower symmetry was looked for, except any that an order of spins or orbitals brings, so the crystal may be unstable against one.", "The hull is built from a list of measured and predicted phases of these elements, in the same method. Most of those were relaxed by a learned potential and then loosely by DFT, which in a few left the potential's cell as it was.", "In our tests the cohesive energies of 22 transition metals missed by 0.4 eV per atom on average, and a compound carries its elements' errors in proportion.", "The states at the Fermi level are averaged over about 0.1 eV.", "A label such as La1 counts that element's sites, in the structure's order.", "The formation energy is relative to double hcp La, fcc Pd (ferromagnetic in r²SCAN, unlike the real metal; the moments lower that metal by about 10 meV per Pd atom) and hcp Zn.", "Our list of phases has no other structure of this formula, so none was compared."], "structure": {"cell": {"a": 5.298, "b": 15.905, "c": 7.452}, "sites": [["La", "4k", 0, 0, 0.2452], ["La", "8n", 0, 0.3372, 0.2493], ["Pd", "2b", 0.5, 0, 0], ["Zn", "2c", 0.5, 0, 0.5], ["Zn", "4i", 0, 0.1759, 0], ["Zn", "4j", 0, 0.1716, 0.5]], "relaxed_in": "r²SCAN", "before_relaxation": {"source": "a calculated one from the Alexandria database", "space_group": "Cmmm", "cell": {"a": 5.313, "b": 15.953, "c": 7.463}, "sites": [["La", "4k", 0, 0, 0.2448], ["La", "8n", 0, 0.3365, 0.2502], ["Pd", "2b", 0.5, 0, 0], ["Zn", "2c", 0.5, 0, 0.5], ["Zn", "4i", 0, 0.1753, 0], ["Zn", "4j", 0, 0.1698, 0.5]]}}, "values": {"formation_energy_eV_per_atom": -0.397, "energy_above_hull_meV_per_atom": 18, "cohesive_energy_eV_per_atom": 3.32, "band_gap_eV": 0.0, "states_at_fermi_level_per_eV_per_atom": 0.91, "unenhanced_sommerfeld_coefficient_mJ_per_K2_per_mol_of_atoms": 2.14, "density_g_per_cm3": 6.7, "volume_Å3_per_atom": 26.16, "magnetic_order": "none", "dimensions_of_bonding": 3, "is_polar": false, "nearest_neighbours_Å": {"La–Zn": 3.17, "La–Pd": 3.19}, "neighbours": {"La1": "2 Pd at 3.22 Å, 6 Zn (2 at 3.26, 2 at 3.33 and 2 at 3.34 Å) and 6 La (1 at 3.65, 4 at 3.70 and 1 at 3.80 Å)", "La2": "7 Zn at 3.17 to 3.24 Å, 1 Pd at 3.19 Å and 6 La at 3.70 to 3.84 Å", "Pd": "8 La (4 at 3.19 and 4 at 3.22 Å) [cube]", "Zn1": "8 La (4 at 3.19 and 4 at 3.26 Å)", "Zn2": "8 La (2 at 3.17, 4 at 3.24 and 2 at 3.34 Å)", "Zn3": "8 La (2 at 3.23, 4 at 3.24 and 2 at 3.33 Å)"}, "shortest_distances_of_other_pairs_Å": {"Zn–Zn": 3.55, "Pd–Zn": 3.73}, "lowest_mixture_of_other_formulas": [{"formula": "LaZn", "space_group": "Pm-3m", "share_of_atoms": 0.833, "formation_energy_eV_per_atom": -0.329, "structure_is_from": "the Materials Project"}, {"formula": "LaPd", "space_group": "Cmcm", "share_of_atoms": 0.167, "formation_energy_eV_per_atom": -0.844, "structure_is_from": "the Materials Project"}], "energy_above_that_mixture_meV_per_atom": 18}, "notes_on_the_results": {"notes": ["The relaxed crystal is itself among the listed phases, one from Alexandria.", "No lower state came from starting with parallel or opposed spins. The first, coarse run had moments, which died in the relaxation."]}, "run_times": {"relaxation_and_ground_state": ["The learned potential PET-MAD, first guess at the structure, which DFT may not use (12 atoms): 13 s on 4 vCPUs (AMD EPYC).", "r²SCAN single point, 14 runs (12 atoms): from 17 s (160 k-points, light settings) to 79 s (120 k-points, spin-polarised, light settings) on 4 vCPUs, summing to 11 min.", "r²SCAN single point, 5 runs: from 14 s (12 atoms, 320 k-points) to 34 s (24 atoms, 60 k-points, spin-polarised, light settings) on 16 vCPUs, summing to 1.9 min.", "r²SCAN relaxation, 2 runs (12 atoms, 144 k-points, spin-polarised, 5 steps): 32 to 51 s each on 16 vCPUs (AMD EPYC).", "r²SCAN single point with band energies (12 atoms, 144 k-points, bands at 134 k-points): 23 s on 16 vCPUs (AMD EPYC).", "Together these used 1.7 vCPU-hours."]}}